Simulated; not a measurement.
{"formula": "Mg2Hf4Zr", "space_group": "Cmmm", "property": "Bader charges", "method": {"name": "r²SCAN, with Bader's analysis of the density", "program": "our DFT code", "known_error": "In our tests on over 100 crystals, our DFT code's and VASP's mean charges of an element differed by 0.01 e in the median, and by about 0.3 e at most, in perchlorates, where our DFT code's match a calculation with all the electrons."}, "notes": ["Sites are numbered by element in the order of the structure's list, and are given only where an element's atoms differ by 0.05 e or more.", "A Bader charge is not an oxidation state: in a salt it's usually smaller, and in an alloy it also counts how the atoms share the space.", "Our own script averages the atoms' charges, and gives any maximum of the density on a bond between two like atoms of a non-metal or metalloid to those atoms.", "Electrons between the atoms, as in an electride, count as an atom's unless the density has a maximum there.", "The values leave out spin–orbit coupling."], "values": {"mean_charges_e": {"Mg": 0.74, "Hf": -0.4, "Zr": 0.12}, "charges_of_unlike_sites_e": {"Hf1": 0.14, "Hf2": -0.94}, "mean_basin_volumes_Å3": {"Mg": 16.4, "Hf": 26.7, "Zr": 22.0}}, "structure": {"cell": {"a": 3.116, "b": 33.495, "c": 3.102}, "sites": [["Mg", "4i", 0, 0.2085, 0], ["Hf", "4i", 0, 0.071, 0], ["Hf", "4j", 0, 0.3647, 0.5], ["Zr", "2c", 0.5, 0, 0.5]], "relaxed_in": "r²SCAN", "starting_structure": "a calculated one from the Alexandria database"}, "ground_state": {"method": "r²SCAN", "program": "our DFT code", "energy_above_hull_meV_per_atom": 89, "magnetic_order": "none"}, "run_times": {"this_property": ["Our DFT code, r²SCAN single point with Bader charges (7 atoms, 512 k-points): 96 s on 4 vCPUs (Intel Xeon)."]}}